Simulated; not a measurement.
{"formula": "BaS3", "space_group": "P-42_1m", "property": "Seebeck coefficient against doping and temperature", "of": {"carriers": "holes"}, "method": {"name": "Boltzmann equation at a constant relaxation time, on HSE06's bands with spin–orbit coupling, as our own script fitted them to its levels and r²SCAN's", "program": "The DFT code and BoltzTraP2 26.3.1"}, "notes": ["BoltzTraP2 interpolated the bands from 119 k-points that symmetry leaves distinct, and misses further points near the edges by about 1 meV.", "Each mass is that of one parabolic band with as many holes and the same conductivity or Seebeck coefficient.", "The values without an axis are for grains of all orientations side by side.", "While one sign of carrier conducts, the coefficient depends on how the relaxation time changes with energy, and not on its length. The second set of values has scattering in proportion to the density of states, which in doped crystals missed measurements by more, nearly always falling short, and sometimes had the wrong sign.", "Doping only moves the Fermi level in the static crystal's bands, which is crude at 10²¹ per cm³. Phonon drag and polarons are left out, and whether the crystal can be so doped or so heated isn't calculated.", "The remaining notes are on the crystal's structure and ground state.", "The gap in r²SCAN+rVV10 is typically 20 to 30% too narrow, by our tests."], "caution": "Some of these results are doubtful; see the notes after them.", "structure": {"cell": {"a": 6.874, "c": 4.16}, "sites": [["Ba", "2a", 0, 0, 0], ["S", "2c", 0, 0.5, 0.2069], ["S", "4e", 0.1797, 0.6797, 0.4775]], "relaxed_in": "r²SCAN+rVV10", "starting_structure": "a calculated one from the Materials Project"}, "values": {"net_doping_per_cm3": [1e+18, 1e+19, 1e+20, 1e+21], "seebeck_coefficient_microvolt_per_K": {"300 K": [583, 387, 211, 88], "600 K": [715, 517, 324, 158], "900 K": [778, 580, 384, 198]}, "seebeck_coefficient_with_scattering_by_density_of_states_microvolt_per_K": {"300 K": [473, 280, 122, 26], "600 K": [605, 408, 220, 72], "900 K": [682, 484, 289, 119]}, "seebeck_coefficient_by_axis_microvolt_per_K": {"a": {"300 K": [592, 398, 224, 100], "600 K": [733, 536, 342, 173], "900 K": [795, 596, 399, 211]}, "c": {"300 K": [568, 372, 191, 59], "600 K": [674, 476, 282, 114], "900 K": [732, 534, 337, 152]}}, "conductivity_over_relaxation_time_1e18_per_ohm_m_s": {"300 K": [0.017, 0.17, 1.7, 14], "600 K": [0.015, 0.15, 1.4, 13], "900 K": [0.012, 0.12, 1.2, 11]}, "conductivity_over_relaxation_time_by_axis_1e18_per_ohm_m_s": {"a": {"300 K": [0.016, 0.16, 1.5, 15], "600 K": [0.015, 0.15, 1.5, 15], "900 K": [0.014, 0.14, 1.4, 13]}, "c": {"300 K": [0.021, 0.21, 1.9, 12], "600 K": [0.014, 0.14, 1.3, 9.7], "900 K": [0.0096, 0.096, 0.93, 7.4]}}, "fermi_level_below_the_valence_band_top_eV": {"300 K": [-0.1, -0.04, 0.03, 0.15], "600 K": [-0.28, -0.16, -0.03, 0.12], "900 K": [-0.49, -0.31, -0.13, 0.07]}, "conductivity_mass_in_electron_masses": {"300 K": [1.6, 1.6, 1.7, 2.0], "600 K": [1.9, 1.9, 1.9, 2.2], "900 K": [2.3, 2.3, 2.3, 2.5]}, "seebeck_mass_in_electron_masses": {"300 K": [2.0, 2.0, 2.3, 3.1], "600 K": [2.8, 2.8, 2.9, 3.3], "900 K": [3.0, 3.0, 3.1, 3.2]}, "highest_power_factor_over_relaxation_time_1e10_W_per_m_K2_s": {"300 K": 11, "600 K": 33, "900 K": 44}, "doping_at_that_power_factor_per_cm3": {"300 K": 1e+21, "600 K": 1e+21, "900 K": 1e+21}, "seebeck_coefficient_at_that_power_factor_microvolt_per_K": {"300 K": 88, "600 K": 158, "900 K": 198}, "with_a_coefficient_of_at_least_100_microvolt_per_K": {"highest_power_factor_over_relaxation_time_1e10_W_per_m_K2_s": {"300 K": 11}, "doping_at_that_power_factor_per_cm3": {"300 K": 7e+20}, "seebeck_coefficient_at_that_power_factor_microvolt_per_K": {"300 K": 100}}, "gap_of_these_bands_eV": 2.45}, "ground_state": {"method": "r²SCAN+rVV10", "program": "dft", "energy_above_hull_meV_per_atom": 0, "magnetic_order": "none"}, "notes_on_the_results": {"notes": ["The bands are r²SCAN's, corrected by a fit to HSE06's own levels at 46 k-points. Near the edges the fit misses a point that is left out of it by about 2 meV, on average.", "The bands have a gap of 2.45 eV, against a gap of 1.76 eV in r²SCAN with spin–orbit coupling.", "Within 0.3 eV of their top, the valence bands have maxima at Γ (one valley), at Γ (one valley, 0.04 eV lower) and at X (2 valleys, with one spin, 0.21 eV lower). Valleys with a barrier of under 15 meV between them count as one. Where the coupling parts the spins, a valley that is named for a point may lie beside it.", "The highest power factor is sought among the dopings of 10¹⁷ to 10²¹ per cm³ that give the coefficient the carriers' own sign, and leave the Fermi level within 0.5 eV of the gap. At 300, 600 and 900 K it is still rising at one of those limits. At 300 K its coefficient is under 100 μV/K in size, so the carriers' own conduction of heat would leave a poor thermoelectric.", "The remaining notes are on the crystal's structure and ground state.", "Learned potentials relaxed some other structures of this formula and put them higher, and DFT didn't calculate them, so one may still be lower."], "on_the_method": {"known_error": "In our only tests with gaps over 1 eV in r²SCAN, on three oxides and TiCoSb, whose gaps reach 2.2 eV, it fell short of all 14 measured coefficients, typically by a third."}}, "run_times": {"this_property": ["r²SCAN single point, 2 runs (8 atoms): 5 s (48 k-points) and 9 s (192 k-points) on 4 vCPUs (AMD EPYC).", "r²SCAN single point with band energies, 3 runs (8 atoms, 48 k-points): from 6 s (bands at 5 k-points) to 11 s (bands at 54 k-points) on 4 vCPUs (AMD EPYC), summing to 24 s.", "r²SCAN+SOC single point with band energies, 3 runs (8 atoms, 48 k-points): from 11 s (bands at 24 k-points) to 24 s (bands at 89 k-points) on 16 vCPUs (AMD EPYC), summing to 48 s.", "r²SCAN+SOC single point with band energies, 3 runs (8 atoms, 48 k-points): from 14 s (bands at 6 k-points) to 17 s (bands at 9 k-points) on 4 vCPUs (AMD EPYC), summing to 46 s.", "Gaussian-process model of a hybrid's correction to the bands, 3 runs: 1 to 2 s each on 4 vCPUs (AMD EPYC), summing to 4 s.", "HSE06+SOC single point with band energies, 2 runs (8 atoms, 45 k-points, light settings): 2.0 min (bands at 16 k-points) and 3.3 min (bands at 21 k-points) on 16 vCPUs (AMD EPYC).", "BoltzTraP2, band interpolation and Boltzmann transport (8 atoms, 14 bands, 119 irreducible k-points): 5 s on 4 vCPUs (AMD EPYC).", "BoltzTraP2, band interpolation and search for valleys (8 atoms, 14 bands, 119 irreducible k-points): 4 s on 4 vCPUs (AMD EPYC).", "Together these used 1.7 vCPU-hours."]}}